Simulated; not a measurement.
{"formula": "AlSb", "crystal": "AlSb", "space_group": "F-43m", "property": "how much a point defect lowers the lattice thermal conductivity", "of": {"defect": "Cu between the atoms", "charge": 1, "unpaired_electrons": 0, "masses_amu": {"Cu": 63.5}, "1e20_per_cm3_as_percent_of_the_atoms": 0.3}, "series": ["Defects between the atoms in AlSb, at a charge of +1, as scatterers of heat", "Cu between the atoms in AlSb, at each charge, as a scatterer of heat", "Cu between the atoms in different crystals, at a charge of +1, as a scatterer of heat"], "method": {"programs": "VASP 6.6.1 for the forces, phono3py 4.13 for three-phonon scattering and the Boltzmann equation, FourPhonon 1.3 for four-phonon scattering, and our own scripts for the sum over the three lowest branches, isotope scattering (by Tamura's formula), relaxations, force constants and T-matrix", "steps": ["The defect's spin and starting structure were taken from a separate search of ours in VASP, among several structures.", "It was relaxed in r²SCAN in supercells of 64 and 216 sites, and from r²SCAN's structure in HSE06 and in PBEsol in 64, each at that method's own lattice constants, in a uniform background charge. Since one k-point can distort a defect in the small supercell, r²SCAN relaxed it there with 4 symmetric ones, and the force that one alone then leaves was taken out of the other two methods' relaxations. Its distances and stretching constants are given for the large supercell in r²SCAN, and for the small one in the other two.", "In each of those, force constants were calculated for the guest and its first neighbours, and for any far-moved or spin-bearing atoms and their neighbours, by moves of ±0.02 Å, with symmetry used for equivalent atoms. In r²SCAN's small supercell that was done for the nearest 15 atoms, out to about the second neighbours, and every method takes the outer ones' part from there. HSE06 and PBEsol take the change from the small supercell to the large one from r²SCAN. Further out, to about 12 Å, the change in the force constants comes from the defect's strain and the pure crystal's third-order constants.", "Each phonon's rate of scattering is the T-matrix's, which holds to all orders for one defect in an endless crystal (after Mingo and others, 2010). It's averaged over the defect's orientations, multiplied by the concentration, and added to the phonon's other rates. A rate that is given for a frequency is a weighted mean over the phonons within about 12% of it, each scaled to it as the fourth power (or within about 20% and as the square, for the pure crystal's). So near a sharp resonance it can be far from the rate at that very frequency. Mass and bonds interfere, so their separate parts don't add up to the whole. A resonance here is a frequency at which one scattering channel's phase shift rises through an odd multiple of π/2, where that channel scatters as strongly as it can. It may be sharp or very broad, and is counted only if the shift goes on by at least 0.1π before it falls back. The shifts are found with the crystal's spectrum smoothed over about 0.2% of its highest frequency, so a resonance that needs a sharper feature of that spectrum, such as a flat band's edge, isn't counted. In 200 tests on coarser grids of frequencies and wavevectors, 96% gave the same result within 3%. In the others the lowest resonance moved by up to 60%, or was found on only one grid.", "The pure crystal was relaxed in each method, at 0 K and with no thermal expansion. HSE06's was relaxed in r²SCAN with the hybrid's change in the forces and stress added, as found in a supercell of 64 atoms.", "Its harmonic force constants come from moving each atom by ±0.02 Å, in r²SCAN in a supercell of 216 atoms. HSE06's and PBEsol's are those, plus the method's own difference from r²SCAN in 64 atoms. Each supercell has one k-point, away from Γ, and a cutoff of 420 eV. The dipoles' long-range part has VASP's Born charges in PBEsol, and the electronic permittivity in r²SCAN from our DFT code. It's multiplied by 1.05 in HSE06 and 0.91 in PBEsol, as fitted to their distant force constants.", "Its third- and fourth-order constants were fitted to the forces in small, randomly shaken supercells, in r²SCAN and in PBEsol. HSE06 has no fit of its own. It takes r²SCAN's, with the third order multiplied by 1.04, the ratio of the two methods' cubic forces in one shaken supercell.", "The conductivity is the lattice's alone, with three-phonon, four-phonon and natural isotope scattering, and is a mean over directions unless one is named. Relaxation times were summed over a mesh of 29,791 wavevectors, except in the three lowest branches, which our own script summed over 6,000 distinct ones that crowd towards Γ. There the three- and four-phonon rates are interpolated, with the three-phonon ones near Γ calculated on meshes two and four times as fine. For longer waves than were calculated, both are taken to fall as the square of the frequency. What the full solution of the Boltzmann equation adds to the relaxation times' result was taken from a mesh of 9,261 wavevectors, and the tunnelling between branches was added."], "known_error": "This method missed our pass mark against measurements at 300 K. For 11 impurities that give few free carriers, r²SCAN's added thermal resistivity is typically off by a factor of 1.6, either way, where the mark was 1.5. The worst three are off by 2.5 to 3, and the conductivity itself typically by 22%. Of 21 pairs of their samples that differ clearly, 15 are in the right order. A twelfth impurity gave no result. No interstitial is in that check. It's much worse for dopants that give free carriers. For five in Si, 3C-SiC and GaN, the measured added resistivity is typically four times r²SCAN's, and can be far more, probably because the carriers' own scattering is left out. So these values aren't those of a crystal with that many free carriers. The change in the force constants is cut off beyond the nearest atoms, in every method alike. Against r²SCAN's own forces for a frozen sound wave, on ten dopants, that put the bonds' part of the scattering off by about 10% in the middle of the acoustic band, and by a typical factor of 1.5 (2.7 at worst) at the lowest frequencies tested, either way. Against published calculations of 12 defects, r²SCAN's added resistivity is within 40% for nine. For three shallow dopants it's about two to four times smaller than theirs, which we haven't explained."}, "results": {"r²SCAN": {"mean_conductivity_at_300_K_without_free_carriers_W_per_m_K": {"pure": 62.6, "1e17 per cm³": 62.5, "1e18 per cm³": 61.5, "1e19 per cm³": 53.8, "1e20 per cm³": 30.3, "1e21 per cm³": 11.8}, "defects_per_cm3_that_lower_it_by": {"a tenth": 6.5e+18, "half": 9.2e+19}, "with_1e20_defects_per_cm3": {"fall_at_300_K_percent": 52, "added_thermal_resistivity_at_300_K_m_K_per_kW": 17, "conductivity_at_300_K_with_part_of_the_scattering_W_per_m_K": {"the change of the bonds alone, as if the guest had no mass": 37.4}, "other_conductivities_W_per_m_K": {"at 200 K": {"pure": 104, "with_defects": 41.7}, "at 400 K": {"pure": 42.9, "with_defects": 24.0}, "at 600 K": {"pure": 25.1, "with_defects": 16.9}, "with boundaries that limit free paths to 20 nm, at 300 K": {"pure": 6.33, "with_defects": 4.72}, "with boundaries that limit free paths to 100 nm, at 300 K": {"pure": 17.9, "with_defects": 10.3}, "with boundaries that limit free paths to 1000 nm, at 300 K": {"pure": 42.6, "with_defects": 19.5}}, "below_which_half_of_the_heat_is_carried_by_relaxation_times_at_300_K": {"frequency_THz": {"pure": 1.9}, "free_path_nm": {"pure": 350}}, "mean_scattering_rates_of_phonons_at_300_K_per_ns": {"0.5 THz": {"by_the_defects": 0.03, "by_their_bonds_alone": 0.0094, "in_the_pure_crystal": 1.5}, "1 THz": {"by_the_defects": 0.81, "by_their_bonds_alone": 0.25, "in_the_pure_crystal": 2.8}, "1.5 THz": {"by_the_defects": 28, "by_their_bonds_alone": 6.1, "in_the_pure_crystal": 8.6}, "2 THz": {"by_the_defects": 31, "by_their_bonds_alone": 25, "in_the_pure_crystal": 19}, "3 THz": {"by_the_defects": 45, "by_their_bonds_alone": 33, "in_the_pure_crystal": 14}}}, "lowest_resonance": {"frequency_THz": 1.5}, "the_guest's_neighbours": [{"to": "3 Al", "distance_Å": 2.63, "stretching_constant_eV_per_Å2": 1.5}, {"to": "3 Sb", "distance_Å": 2.62, "stretching_constant_eV_per_Å2": 3.1}], "principal_stiffnesses_against_moving_that_atom_alone_eV_per_Å2": {"Cu": [0.9, 4.8, 4.8]}}, "PBEsol": {"mean_conductivity_at_300_K_without_free_carriers_W_per_m_K": {"pure": 40.7, "1e17 per cm³": 40.6, "1e18 per cm³": 40.2, "1e19 per cm³": 36.8, "1e20 per cm³": 24.0, "1e21 per cm³": 10.2}, "defects_per_cm3_that_lower_it_by": {"a tenth": 1.1e+19, "half": 1.7e+20}, "with_1e20_defects_per_cm3": {"fall_at_300_K_percent": 41, "added_thermal_resistivity_at_300_K_m_K_per_kW": 17, "conductivity_at_300_K_with_part_of_the_scattering_W_per_m_K": {"the change of the bonds alone, as if the guest had no mass": 29.1}, "other_conductivities_W_per_m_K": {"at 200 K": {"pure": 68.7, "with_defects": 34.2}, "at 400 K": {"pure": 28.0, "with_defects": 18.5}, "at 600 K": {"pure": 16.6, "with_defects": 12.5}, "with boundaries that limit free paths to 20 nm, at 300 K": {"pure": 5.02, "with_defects": 3.83}, "with boundaries that limit free paths to 100 nm, at 300 K": {"pure": 12.2, "with_defects": 7.73}, "with boundaries that limit free paths to 1000 nm, at 300 K": {"pure": 25.9, "with_defects": 14.6}}, "below_which_half_of_the_heat_is_carried_by_relaxation_times_at_300_K": {"frequency_THz": {"pure": 1.3}, "free_path_nm": {"pure": 400}}, "mean_scattering_rates_of_phonons_at_300_K_per_ns": {"0.5 THz": {"by_the_defects": 0.04, "by_their_bonds_alone": 0.014, "in_the_pure_crystal": 1.7}, "1 THz": {"by_the_defects": 1.3, "by_their_bonds_alone": 0.45, "in_the_pure_crystal": 3.1}, "1.5 THz": {"by_the_defects": 26, "by_their_bonds_alone": 18, "in_the_pure_crystal": 17}, "2 THz": {"by_the_defects": 45, "by_their_bonds_alone": 39, "in_the_pure_crystal": 35}, "3 THz": {"by_the_defects": 46, "in_the_pure_crystal": 35}}}, "lowest_resonance": {"frequency_THz": 1.3}, "the_guest's_neighbours": [{"to": "3 Al", "distance_Å": 2.62, "stretching_constant_eV_per_Å2": 1.6}, {"to": "3 Sb", "distance_Å": 2.62, "stretching_constant_eV_per_Å2": 3.0}], "principal_stiffnesses_against_moving_that_atom_alone_eV_per_Å2": {"Cu": [0.8, 4.7, 4.9]}}}, "structure": {"host": {"cell_in_Å": {"r²SCAN": {"a": 6.184}, "PBEsol": {"a": 6.169}}, "sites_in_r²SCAN": [["Al", "4a", 0.0, 0.0, 0.0], ["Sb", "4c", 0.25, 0.25, 0.25]], "starting_structure": "a measured one from the Crystallography Open Database"}, "the_guest's_place_in_r²SCAN_as_fractions_of_the_cell": [0.623, 0.876, 0.876], "nearby_atoms_in_r²SCAN_in_Å_from_the_guest_with_x_along_a_and_y_in_the_plane_of_a_and_b": [["Cu", 0.0, 0.0, 0.0], ["Sb", 0.79, -0.79, 2.37], ["Sb", -2.37, -0.79, -0.78], ["Al", -0.77, 0.77, -2.38], ["Sb", 0.79, 2.37, -0.79], ["Al", -0.77, -2.39, 0.78], ["Al", 2.39, 0.77, 0.77], ["Sb", -2.31, 2.32, 2.33], ["Al", -3.88, 0.79, 0.8], ["Al", 2.33, -2.33, -2.33], ["Al", -0.78, 3.89, 0.79], ["Al", -0.79, 0.79, 3.89], ["Sb", 0.79, -3.89, -0.79], ["Sb", 3.89, -0.79, -0.79], ["Sb", 0.8, -0.79, -3.89]]}, "notes": {"on all the methods": ["These values are for this defect alone, spread at random, with no clusters or precipitates. The higher concentrations may be far more than the crystal can dissolve.", "A charged defect comes with free carriers or with other defects that balance its charge, and their own scattering is left out, as is any heat that carriers conduct. For a shallow dopant, the free carriers can scatter more than the dopant does.", "The charge's pull on the ions is included only within the supercell. In 16 tests in r²SCAN, carrying it on to 11 Å by Coulomb's law typically raised the added resistivity by about 10% (from −4 to +21%), so it's probably a little low here, unless other charges screen that pull. The rates at the lowest frequencies typically rose by half, and at most nearly threefold, while some others fell. In 56 more tests it moved the lowest resonance by over 10% in about a tenth, and at most by a factor of two.", "In r²SCAN the defect has less symmetry in the small supercell than in the large one. So where HSE06 and PBEsol split neighbours or stiffnesses that are alike in r²SCAN, that's probably their small supercell's doing.", "Spin–orbit coupling is left out.", "In r²SCAN, the added resistivity at 1e20 per cm³ changes by 0.79% without the finest mesh of wavevectors, by relaxation times, and by 0.3% if the second neighbours' own force constants come from the strain alone.", "The pure crystal's own force constants and scattering rates were calculated once beforehand, in 218 core-hours, which the runs below leave out.", "VASP prints its BRMIX warning once in a charged cell's first, rough run, since that starts from neutral atoms' density. That one is harmless."], "on HSE06": ["The guest is held so loosely that it would move by 0.24 Å (root mean square) along its softest direction at 300 K, against 0.10 Å in the pure crystal. Harmonic force constants describe that poorly, so these values are rough."], "on PBEsol": ["The guest is held so loosely that it would move by 0.22 Å (root mean square) along its softest direction at 300 K, against 0.11 Å in the pure crystal. Harmonic force constants describe that poorly, so these values are rough."]}, "run_times": ["r²SCAN relaxation in VASP, 7 runs (65 to 217 atoms): 910 to 2,313 s each on 32 vCPUs (AMD EPYC, Intel Xeon).", "r²SCAN relaxation in VASP (65 atoms): 260 s on 16 vCPUs (Intel Xeon).", "r²SCAN force constants in VASP, 2 runs (65 atoms): 496 to 2,625 s each on 16 vCPUs (AMD EPYC, Intel Xeon).", "the change in the force constants, and the supercell's stability, 4 runs: 2 s each on 4 vCPUs (AMD EPYC, Intel Xeon).", "r²SCAN force constants in VASP, 3 runs (217 atoms): 1,390 to 1,787 s each on 32 vCPUs (AMD EPYC, Intel Xeon).", "the T-matrix, and the Boltzmann equation in phono3py, 3 runs: 288 to 325 s each on 16 vCPUs (AMD EPYC, Intel Xeon).", "the scattering's phase shifts, for any resonances, 3 runs: 58 to 92 s each on 16 vCPUs (AMD EPYC, Intel Xeon).", "HSE06 relaxation in VASP (65 atoms): 529 s on 16 vCPUs (Intel Xeon).", "HSE06 force constants in VASP (65 atoms): 1,628 s on 16 vCPUs (AMD EPYC).", "PBEsol relaxation in VASP (65 atoms): 123 s on 16 vCPUs (AMD EPYC).", "PBEsol force constants in VASP (65 atoms): 483 s on 16 vCPUs (Intel Xeon)."]}